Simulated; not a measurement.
{"formula": "CaHf(SO4)3", "space_group": "R3c", "property": "infrared spectrum", "method": {"name": "r²SCAN, from the harmonic vibrations at Γ and the Born charges", "program": "dft", "known_error": "In our tests of r²SCAN on 200 measured infrared and Raman lines of 41 crystals, half of the frequencies were within 1.6% and nine in ten within 7%, soft ones worst, but no intensity was compared with a measurement."}, "notes": ["By symmetry, the optical modes are 16A1 + 33E, seen in both Raman and infrared spectra; and 17A2, seen in neither.", "Only a few kinds of bond are examined in naming a mode's motion, so it may also stretch others.", "The lines are at their harmonic, transverse frequencies. Stability away from Γ wasn't calculated. Intensities are areas, averaged over directions and for a mole of the formula as it's written. A relative one has the largest as 100, and is null where symmetry forbids the line. Brackets give the direction of the field that is absorbed. Only the main shares of the kinetic energy are given.", "The values leave out spin–orbit coupling.", "The remaining notes are on the crystal's structure and ground state.", "The gap in r²SCAN is typically 20 to 30% too narrow, by our tests."], "caution": "Some of these results are doubtful; see the notes after them.", "values": {"infrared_active_lines": 49, "strongest_line_cm-1": 951, "its_intensity_km_per_mol": 3248, "total_intensity_km_per_mol": 15719, "highest_polar_longitudinal_frequency_cm-1": 1327, "lines": [{"frequency_cm-1": 42, "symmetry": "E (⊥ c)", "relative_intensity": 0, "raman_active": true, "kinetic_energy": "O 93%", "motion": "turns SO₄ groups"}, {"frequency_cm-1": 54, "symmetry": "A2", "relative_intensity": null, "raman_active": false, "kinetic_energy": "O 92%", "motion": "turns SO₄ groups"}, {"frequency_cm-1": 70, "symmetry": "E (⊥ c)", "relative_intensity": 0, "raman_active": true, "kinetic_energy": "O 92%", "motion": "turns SO₄ groups"}, {"frequency_cm-1": 86, "symmetry": "A1 (∥ c)", "relative_intensity": 0, "raman_active": true, "kinetic_energy": "O 76%", "motion": "turns SO₄ groups"}, {"frequency_cm-1": 93, "symmetry": "A1 (∥ c)", "relative_intensity": 0, "raman_active": true, "kinetic_energy": "O 62%, S 26%", "motion": "shifts SO₄ groups"}, {"frequency_cm-1": 94, "symmetry": "A2", "relative_intensity": null, "raman_active": false, "kinetic_energy": "O 67%, S 21%", "motion": "shifts SO₄ groups"}, {"frequency_cm-1": 94, "symmetry": "E (⊥ c)", "relative_intensity": 0, "raman_active": true, "kinetic_energy": "O 62%, Hf 20%"}, {"frequency_cm-1": 98, "symmetry": "E (⊥ c)", "relative_intensity": 0, "raman_active": true, "kinetic_energy": "O 73%, S 18%"}, {"frequency_cm-1": 112, "symmetry": "E (⊥ c)", "relative_intensity": 0, "raman_active": true, "kinetic_energy": "O 68%, S 19%"}, {"frequency_cm-1": 119, "symmetry": "A1 (∥ c)", "relative_intensity": 1, "raman_active": true, "kinetic_energy": "O 62%, S 25%", "motion": "shifts SO₄ groups"}, {"frequency_cm-1": 123, "symmetry": "E (⊥ c)", "relative_intensity": 0, "raman_active": true, "kinetic_energy": "O 75%"}, {"frequency_cm-1": 130, "symmetry": "A2", "relative_intensity": null, "raman_active": false, "kinetic_energy": "O 80%, S 17%"}, {"frequency_cm-1": 130, "symmetry": "E (⊥ c)", "relative_intensity": 2, "raman_active": true, "kinetic_energy": "O 64%, S 22%", "motion": "shifts SO₄ groups"}, {"frequency_cm-1": 136, "symmetry": "A1 (∥ c)", "relative_intensity": 0, "raman_active": true, "kinetic_energy": "O 86%", "motion": "turns SO₄ groups"}, {"frequency_cm-1": 148, "symmetry": "E (⊥ c)", "relative_intensity": 2, "raman_active": true, "kinetic_energy": "O 81%", "motion": "turns SO₄ groups"}, {"frequency_cm-1": 153, "symmetry": "A2", "relative_intensity": null, "raman_active": false, "kinetic_energy": "O 80%, Hf 17%", "motion": "turns SO₄ groups"}, {"frequency_cm-1": 156, "symmetry": "E (⊥ c)", "relative_intensity": 3, "raman_active": true, "kinetic_energy": "O 82%", "motion": "turns SO₄ groups"}, {"frequency_cm-1": 175, "symmetry": "A1 (∥ c)", "relative_intensity": 4, "raman_active": true, "kinetic_energy": "O 85%", "motion": "turns SO₄ groups"}, {"frequency_cm-1": 179, "symmetry": "E (⊥ c)", "relative_intensity": 0, "raman_active": true, "kinetic_energy": "O 67%, S 22%", "motion": "shifts SO₄ groups"}, {"frequency_cm-1": 180, "symmetry": "A2", "relative_intensity": null, "raman_active": false, "kinetic_energy": "Hf 56%, O 31%"}, {"frequency_cm-1": 186, "symmetry": "E (⊥ c)", "relative_intensity": 1, "raman_active": true, "kinetic_energy": "Hf 67%, O 27%"}, {"frequency_cm-1": 197, "symmetry": "A2", "relative_intensity": null, "raman_active": false, "kinetic_energy": "O 58%, S 26%", "motion": "shifts SO₄ groups"}, {"frequency_cm-1": 255, "symmetry": "A2", "relative_intensity": null, "raman_active": false, "kinetic_energy": "Ca 68%, O 21%"}, {"frequency_cm-1": 260, "symmetry": "A1 (∥ c)", "relative_intensity": 11, "raman_active": true, "kinetic_energy": "Ca 62%, O 33%"}, {"frequency_cm-1": 261, "symmetry": "E (⊥ c)", "relative_intensity": 4, "raman_active": true, "kinetic_energy": "Ca 81%, O 17%"}, {"frequency_cm-1": 270, "symmetry": "E (⊥ c)", "relative_intensity": 33, "raman_active": true, "kinetic_energy": "Ca 56%, O 36%"}, {"frequency_cm-1": 289, "symmetry": "A1 (∥ c)", "relative_intensity": 15, "raman_active": true, "kinetic_energy": "O 79%", "motion": "stretches Hf–O"}, {"frequency_cm-1": 292, "symmetry": "E (⊥ c)", "relative_intensity": 12, "raman_active": true, "kinetic_energy": "O 81%"}, {"frequency_cm-1": 302, "symmetry": "E (⊥ c)", "relative_intensity": 5, "raman_active": true, "kinetic_energy": "O 84%"}, {"frequency_cm-1": 354, "symmetry": "A2", "relative_intensity": null, "raman_active": false, "kinetic_energy": "O 85%", "motion": "shifts SO₄ groups"}, {"frequency_cm-1": 413, "symmetry": "E (⊥ c)", "relative_intensity": 0, "raman_active": true, "kinetic_energy": "O 100%", "motion": "bends SO₄ groups"}, {"frequency_cm-1": 433, "symmetry": "E (⊥ c)", "relative_intensity": 0, "raman_active": true, "kinetic_energy": "O 99%", "motion": "bends SO₄ groups"}, {"frequency_cm-1": 433, "symmetry": "A2", "relative_intensity": null, "raman_active": false, "kinetic_energy": "O 97%", "motion": "bends SO₄ groups"}, {"frequency_cm-1": 439, "symmetry": "A1 (∥ c)", "relative_intensity": 0, "raman_active": true, "kinetic_energy": "O 100%", "motion": "bends SO₄ groups"}, {"frequency_cm-1": 444, "symmetry": "E (⊥ c)", "relative_intensity": 0, "raman_active": true, "kinetic_energy": "O 99%", "motion": "bends SO₄ groups"}, {"frequency_cm-1": 448, "symmetry": "E (⊥ c)", "relative_intensity": 0, "raman_active": true, "kinetic_energy": "O 99%", "motion": "bends SO₄ groups"}, {"frequency_cm-1": 453, "symmetry": "A2", "relative_intensity": null, "raman_active": false, "kinetic_energy": "O 98%", "motion": "bends SO₄ groups"}, {"frequency_cm-1": 453, "symmetry": "A1 (∥ c)", "relative_intensity": 0, "raman_active": true, "kinetic_energy": "O 99%", "motion": "bends SO₄ groups"}, {"frequency_cm-1": 582, "symmetry": "E (⊥ c)", "relative_intensity": 0, "raman_active": true, "kinetic_energy": "O 73%, S 27%", "motion": "bends SO₄ groups"}, {"frequency_cm-1": 588, "symmetry": "A1 (∥ c)", "relative_intensity": 2, "raman_active": true, "kinetic_energy": "O 71%, S 28%", "motion": "bends SO₄ groups"}, {"frequency_cm-1": 593, "symmetry": "E (⊥ c)", "relative_intensity": 4, "raman_active": true, "kinetic_energy": "O 71%, S 26%", "motion": "bends SO₄ groups"}, {"frequency_cm-1": 595, "symmetry": "A2", "relative_intensity": null, "raman_active": false, "kinetic_energy": "O 76%, S 24%", "motion": "bends SO₄ groups"}, {"frequency_cm-1": 608, "symmetry": "E (⊥ c)", "relative_intensity": 0, "raman_active": true, "kinetic_energy": "O 58%, S 42%", "motion": "bends SO₄ groups"}, {"frequency_cm-1": 617, "symmetry": "E (⊥ c)", "relative_intensity": 0, "raman_active": true, "kinetic_energy": "O 64%, S 34%", "motion": "bends SO₄ groups"}, {"frequency_cm-1": 617, "symmetry": "A1 (∥ c)", "relative_intensity": 0, "raman_active": true, "kinetic_energy": "O 65%, S 32%", "motion": "bends SO₄ groups"}, {"frequency_cm-1": 623, "symmetry": "A2", "relative_intensity": null, "raman_active": false, "kinetic_energy": "O 64%, S 36%", "motion": "bends SO₄ groups"}, {"frequency_cm-1": 652, "symmetry": "A1 (∥ c)", "relative_intensity": 2, "raman_active": true, "kinetic_energy": "O 69%, S 31%", "motion": "bends SO₄ groups"}, {"frequency_cm-1": 653, "symmetry": "E (⊥ c)", "relative_intensity": 0, "raman_active": true, "kinetic_energy": "O 71%, S 28%", "motion": "bends SO₄ groups"}, {"frequency_cm-1": 660, "symmetry": "A2", "relative_intensity": null, "raman_active": false, "kinetic_energy": "O 72%, S 26%", "motion": "bends SO₄ groups"}, {"frequency_cm-1": 661, "symmetry": "E (⊥ c)", "relative_intensity": 2, "raman_active": true, "kinetic_energy": "O 73%, S 26%", "motion": "bends SO₄ groups"}, {"frequency_cm-1": 951, "symmetry": "E (⊥ c)", "relative_intensity": 100, "raman_active": true, "kinetic_energy": "O 59%, S 41%", "motion": "stretches S–O antisymmetrically"}, {"frequency_cm-1": 954, "symmetry": "A1 (∥ c)", "relative_intensity": 85, "raman_active": true, "kinetic_energy": "O 58%, S 42%", "motion": "stretches S–O antisymmetrically"}, {"frequency_cm-1": 958, "symmetry": "E (⊥ c)", "relative_intensity": 50, "raman_active": true, "kinetic_energy": "O 64%, S 36%", "motion": "stretches S–O antisymmetrically"}, {"frequency_cm-1": 1009, "symmetry": "E (⊥ c)", "relative_intensity": 5, "raman_active": true, "kinetic_energy": "O 86%", "motion": "stretches S–O"}, {"frequency_cm-1": 1015, "symmetry": "A2", "relative_intensity": null, "raman_active": false, "kinetic_energy": "O 87%", "motion": "stretches S–O"}, {"frequency_cm-1": 1031, "symmetry": "E (⊥ c)", "relative_intensity": 11, "raman_active": true, "kinetic_energy": "O 90%", "motion": "stretches S–O"}, {"frequency_cm-1": 1075, "symmetry": "A1 (∥ c)", "relative_intensity": 0, "raman_active": true, "kinetic_energy": "O 98%", "motion": "stretches S–O symmetrically"}, {"frequency_cm-1": 1171, "symmetry": "E (⊥ c)", "relative_intensity": 16, "raman_active": true, "kinetic_energy": "O 73%, S 27%", "motion": "stretches S–O"}, {"frequency_cm-1": 1177, "symmetry": "A2", "relative_intensity": null, "raman_active": false, "kinetic_energy": "O 71%, S 29%", "motion": "stretches S–O"}, {"frequency_cm-1": 1183, "symmetry": "E (⊥ c)", "relative_intensity": 28, "raman_active": true, "kinetic_energy": "O 69%, S 31%", "motion": "stretches S–O antisymmetrically"}, {"frequency_cm-1": 1186, "symmetry": "A2", "relative_intensity": null, "raman_active": false, "kinetic_energy": "O 64%, S 36%", "motion": "stretches S–O antisymmetrically"}, {"frequency_cm-1": 1248, "symmetry": "A1 (∥ c)", "relative_intensity": 0, "raman_active": true, "kinetic_energy": "O 64%, S 36%", "motion": "stretches S–O antisymmetrically"}, {"frequency_cm-1": 1263, "symmetry": "E (⊥ c)", "relative_intensity": 7, "raman_active": true, "kinetic_energy": "O 57%, S 43%", "motion": "stretches S–O antisymmetrically"}, {"frequency_cm-1": 1277, "symmetry": "A1 (∥ c)", "relative_intensity": 37, "raman_active": true, "kinetic_energy": "O 57%, S 43%", "motion": "stretches S–O antisymmetrically"}, {"frequency_cm-1": 1285, "symmetry": "E (⊥ c)", "relative_intensity": 36, "raman_active": true, "kinetic_energy": "O 56%, S 43%", "motion": "stretches S–O antisymmetrically"}, {"frequency_cm-1": 1356, "symmetry": "A2", "relative_intensity": null, "raman_active": false, "kinetic_energy": "O 57%, S 43%", "motion": "stretches S–O antisymmetrically"}]}, "structure": {"cell": {"a": 8.948, "c": 23.542}, "sites": [["Ca", "6a", 0, 0, -0.0015], ["Hf", "6a", 0, 0, 0.2103], ["S", "18b", 0.0702, 0.3718, 0.2763], ["O", "18b", 0.0279, 0.207, 0.5617], ["O", "18b", 0.0786, 0.2126, 0.2616], ["O", "18b", 0.0914, 0.4363, 0.6277], ["O", "18b", 0.194, 0.452, 0.3253]], "relaxed_in": "r²SCAN", "starting_structure": "a calculated one from the Materials Project"}, "ground_state": {"method": "r²SCAN", "program": "dft", "energy_above_hull_meV_per_atom": 0, "magnetic_order": "none"}, "notes_on_the_results": {"notes": ["The second strongest line, at 954 cm⁻¹, is 85% as strong as the strongest, so a small error could make them change places.", "The Born charges, as means over directions and each element's atoms, are 2.67 for Ca, 5.61 for Hf, 4.10 for S and −1.72 for O. A line's dipole needn't follow from the mean Born charges, since their principal values run from 3.19 to 5.40 for S and from −4.38 to −0.77 for O."]}, "run_times": {"this_property": ["r²SCAN DFPT Γ-point phonons, permittivity and Born charges with their ground state (34 atoms, 16 k-points, further k-points of its own for the field's response): 2.3 min on 16 vCPUs (Intel Xeon)."]}}